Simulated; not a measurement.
{"formula": "Ga2S3", "space_group": "Cc", "property": "the optical frequencies, with the atoms that move in each", "method": {"name": "lattice dynamics at Γ, starting from the crystal as relaxed in BLYP", "program": "our DFT code", "run_in": "BLYP", "as_run": ["Our DFT code calculated the vibrations at Γ by perturbation theory in BLYP, for the relaxed crystal."], "in_general": "The harmonic frequencies at the zone centre of the primitive cell are calculated in the ground state's own method and magnetic order, for a metal or an insulator. They leave out the longitudinal shift, anharmonicity and the rest of the zone, so they can't show that a crystal is stable. Against 15 or more crystals' measurements, r²SCAN's and HSE06's highest frequency was typically 2 or 3% off, more if soft. Our DFT code gives the force constants, or VASP the forces on displaced atoms, from which our own scripts take them. The scripts impose the crystal's symmetry and the acoustic sum rule, and find the modes."}, "notes": ["Our DFT code calculated the vibrations at Γ by perturbation theory in BLYP, for the relaxed crystal."], "structure": {"cell": {"a": 11.762, "b": 6.712, "c": 7.281, "beta": 121.23}, "sites": [["Ga", "4a", 0, 0.0633, 0], ["Ga", "4a", 0.1599, 0.4014, 0.4892], ["S", "4a", 0.0364, 0.4067, 0.107], ["S", "4a", 0.196, 0.0965, 0.638], ["S", "4a", 0.364, 0.4231, 0.1192]], "relaxed_in": "BLYP", "starting_structure": "a measured one from the Crystallography Open Database"}, "values": {"lowest_optical_vibration_at_Γ_in_cm⁻¹": 71, "highest_vibration_at_Γ_without_the_longitudinal_shift_in_cm⁻¹": 364}, "notes_on_the_results": {"notes": ["Optical vibrations at Γ in cm⁻¹, each with the element that has the largest share of its kinetic energy: 71 (57% Ga), 78 (63% Ga), 85 (70% S), 94 (68% Ga), 102 (63% S), 105 (82% Ga), 131 (52% Ga), 132 (51% S), 135 (70% Ga), 147 (57% Ga), 156 (51% Ga), 194 (84% S), 232 (66% Ga), 243 (51% Ga), 251 (50% S), 268 (74% S), 282 (82% S), 285 (84% S), 286 (85% S), 287 (82% S), 304 (97% S), 310 (88% S), 311 (96% S), 346 (67% S), 346 (63% S), 364 (80% S), 364 (80% S). In a polar crystal these are the transverse frequencies.", "Each element's frequency in cm⁻¹, if one of its atoms moved in every primitive cell, all in step, with the other atoms held, as a root mean square over sites and directions: Ga 186 and S 251. The root mean square of all the frequencies at Γ, with the three acoustic ones as zero, is 227 cm⁻¹."]}, "run_times": {"this_calculation": ["Our DFT code, BLYP DFPT Γ-point phonons with their ground state (10 atoms, 100 k-points): 21 s on 16 vCPUs (AMD EPYC)."]}}